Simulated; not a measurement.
{"formula": "YSc2Mg", "space_group": "P4mm", "property": "a calculation that gave no result", "of": {"calculation": "magnetocrystalline anisotropy", "settings": {"functional": "r2SCAN", "self-consistent": false}}, "method": {"name": "magnetocrystalline anisotropy, for the crystal as relaxed in r²SCAN", "program": "dft"}, "notes": ["The remaining notes are on the crystal's structure and ground state.", "r²SCAN can give a metal moments that are too large, or that the real one lacks, and can choose the wrong order."], "caution": "The crystal's structure or ground state is in some doubt; see the notes after the results.", "structure": {"cell": {"a": 3.543, "c": 8.425}, "sites": [["Y", "1a", 0, 0, 0], ["Sc", "1a", 0, 0, 0.4955], ["Sc", "1b", 0.5, 0.5, 0.7293], ["Mg", "1b", 0.5, 0.5, 0.2674]], "relaxed_in": "r²SCAN", "starting_structure": "a calculated one from the Alexandria database"}, "ground_state": {"method": "r²SCAN", "program": "dft", "energy_above_hull_meV_per_atom": 54, "magnetic_order": "ferrimagnetic", "kind_of_order_is_decided_in_this_method": false}, "notes_on_the_results": {"notes": ["The anisotropy is not settled, since the spins' response to spin–orbit coupling could not be solved.", "The remaining notes are on the crystal's structure and ground state.", "The magnetic order is undecided, since the lowest states are too close to rank with confidence."]}, "run_times": {"this_calculation": ["r²SCAN single point with force-theorem magnetic anisotropy, stopped by an error (4 atoms, 432 k-points, spin-polarised): 16 s on 16 vCPUs (AMD EPYC)."]}}